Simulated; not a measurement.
{"formula": "Sc4Rh2Zn", "space_group": "R-3m", "property": "plasma frequency and Fermi velocity", "method": {"name": "r²SCAN", "program": "The DFT code and BoltzTraP2 26.3.1", "known_error": "In our tests on 28 metals, its plasma frequencies missed the measured ones by 13% in the median and were mostly too high, most of all in the magnets Fe and FeSn, at 1.7 and 2.6 times the measured."}, "notes": ["BoltzTraP2 interpolated the bands from 168 irreducible k-points. The sums over the Fermi surface are at 300 K, without spin–orbit coupling. The plasma frequency is Drude's, unscreened. All electrons are taken to have one mean free path λ, which isn't calculated. Correlations that make electrons heavier are left out."], "values": {"plasma_frequency_eV": 3.74, "rms_fermi_velocity_1e5_m_per_s": 3.85, "resistivity_times_mean_free_path_1e-16_ohm_m2": 14.1, "lowest_plasma_frequency_eV": 3.6, "highest_plasma_frequency_eV": 3.81, "resistivity_times_mean_free_path_along_best_axis_1e-16_ohm_m2": 13.7, "resistivity_times_mean_free_path_along_worst_axis_1e-16_ohm_m2": 14.9}, "structure": {"cell": {"a": 4.585, "c": 21.942}, "sites": [["Sc", "6c", 0, 0, 0.1295], ["Sc", "6c", 0, 0, 0.381], ["Rh", "6c", 0, 0, 0.2537], ["Zn", "3a", 0, 0, 0]], "relaxed_in": "r²SCAN", "starting_structure": "a calculated one from the Alexandria database"}, "ground_state": {"method": "r²SCAN", "program": "dft", "energy_above_hull_meV_per_atom": 62, "magnetic_order": "none"}, "notes_on_the_results": {"notes": ["The plasma frequency is 3.81 eV in the ab plane and 3.60 along c, with a root mean square of 3.74. On their own k-mesh, these sums have 0.69 states per eV and atom at the Fermi level.", "The resistivity times λ is 13.7 × 10⁻¹⁶ Ω m² in the ab plane and 14.9 along c, with a harmonic mean of 14.1."]}, "run_times": {"this_property": ["r²SCAN single point with band energies, 2 runs (7 atoms, 392 k-points): 14 s (bands at 58 k-points) and 22 s (bands at 168 k-points) on 4 vCPUs (AMD EPYC).", "r²SCAN single point with band energies (7 atoms, 392 k-points, bands at 320 k-points): 10 s on 16 vCPUs (AMD EPYC).", "BoltzTraP2, band interpolation and Boltzmann transport, 2 runs (7 atoms, 4 bands): 3 s (58 irreducible k-points) and 4 s (168 irreducible k-points) on 4 vCPUs (Intel Xeon).", "Together these used 5.5 vCPU-minutes."]}}